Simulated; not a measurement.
{"formula": "Ba2YCu3O7", "space_group": "Pmmm", "property": "the optical frequencies, with the atoms that move in each", "method": {"name": "lattice dynamics at Γ, starting from the crystal as relaxed in rVV10", "program": "VASP 6.6.1", "run_in": "rVV10", "as_run": ["VASP calculated the vibrations at Γ from displacements in rVV10, for the relaxed crystal."], "in_general": "The harmonic frequencies at the zone centre of the primitive cell are calculated in the ground state's own method and magnetic order, for a metal or an insulator. They leave out the longitudinal shift, anharmonicity and the rest of the zone, so they can't show that a crystal is stable. Against 15 or more crystals' measurements, r²SCAN's and HSE06's highest frequency was typically 2 or 3% off, more if soft. Our DFT code gives the force constants, or VASP the forces on displaced atoms, from which our own scripts take them. The scripts impose the crystal's symmetry and the acoustic sum rule, and find the modes."}, "notes": ["VASP calculated the vibrations at Γ from displacements in rVV10, for the relaxed crystal."], "structure": {"cell": {"a": 3.841, "b": 3.948, "c": 11.782}, "sites": [["Ba", "2q", 0, 0, 0.3195], ["Y", "1a", 0, 0, 0], ["Cu", "1h", 0.5, 0.5, 0.5], ["Cu", "2t", 0.5, 0.5, 0.1482], ["O", "1d", 0.5, 0, 0.5], ["O", "2r", 0, 0.5, 0.1201], ["O", "2s", 0.5, 0, 0.1224], ["O", "2t", 0.5, 0.5, 0.3392]], "relaxed_in": "rVV10", "starting_structure": "a measured one from the Crystallography Open Database"}, "values": {"lowest_optical_vibration_at_Γ_in_cm⁻¹": 59, "highest_vibration_at_Γ_without_the_longitudinal_shift_in_cm⁻¹": 553}, "notes_on_the_results": {"notes": ["Optical vibrations at Γ in cm⁻¹, each with the element that has the largest share of its kinetic energy: 59 (81% Ba), 72 (32% Y), 74 (84% Ba), 74 (30% Y), 95 (96% O), 111 (42% Cu), 112 (81% Ba), 129 (64% Cu), 130 (67% Cu), 137 (67% Cu), 145 (80% Cu), 146 (47% Cu), 148 (54% Cu), 166 (53% Y), 171 (53% Y), 182 (56% Y), 200 (92% O), 203 (98% O), 212 (83% O), 254 (82% O), 277 (97% O), 305 (77% O), 315 (80% O), 322 (79% O), 327 (100% O), 331 (85% O), 333 (84% O), 354 (89% O), 384 (99% O), 441 (100% O), 450 (91% O), 486 (91% O), 490 (91% O), 513 (74% O), 547 (87% O), 553 (87% O).", "Each element's frequency in cm⁻¹, if one of its atoms moved in every primitive cell, all in step, with the other atoms held, as a root mean square over sites and directions: Ba 99, Y 158, Cu 220 and O 352. That leaves out the forces between an atom and its own copies, the nearest 3.8 Å away, so an atom that moved alone could be far faster. The root mean square of all the frequencies at Γ, with the three acoustic ones as zero, is 285 cm⁻¹."]}, "run_times": {"this_calculation": ["VASP, rVV10 forces in one displaced cell for Γ phonons, 32 runs (13 atoms, 486 k-points): 6.0 to 23 min each on 16 vCPUs, summing to 5.8 h."]}}